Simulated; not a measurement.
{"formula": "Li2Hg2IrO6", "space_group": "C2/m", "property": "orbital make-up of the electronic states", "method": {"name": "r²SCAN, with Löwdin's projections of the states", "program": "our DFT code", "known_error": "In our tests on 61 crystals, our DFT code and VASP agreed within 0.05 eV on a centre and 1 point on a share nine times in ten, but another choice of orbitals often changes a share by 10 to 60% of itself, and typically moves a centre by 0.1 eV, or by 0.3 for an early metal's d and 0.7 for a metal's p."}, "notes": ["Our DFT code projects the states on free atoms' orbitals, made orthogonal by Löwdin's method, and our own script averages over energy, so counts and shares are approximate.", "A shell's centre is the mean energy of the middle 80% of its filled states, over all its element's atoms, and its marks are the means around their 10% and 90% points. Its count includes its share of the bonds, so a formally empty shell has one too.", "What a shell has below the lowest energy that is counted, as in the 2s bands of N, O and F, is left out, so its count can be short.", "Energies are from the valence-band top, and states are counted down to −12 eV, or −17 for Hg 5d. A shell may have gaps between its marks, so its centre is a mean and needn't be a level. Weight in a distant band can pull a mark far out, and the centre too.", "The shares of the highest filled and the lowest empty state are means over any states that are degenerate with them. Those within 0.3 eV can differ, since a flatter band nearby can outweigh that state.", "The rest of the states lies in shells that aren't named, such as most elements' outer s, or in no orbital, as between the atoms. Most metals' empty p shells aren't projected on, so their neighbours' counts and shares take in part of that weight.", "The remaining notes are on the crystal's structure and ground state.", "The ground state's two gaps alone don't show whether spin–orbit coupling has inverted the bands.", "The magnetic orders were compared without spin–orbit coupling, which is strong on Ir, and can change which is lowest.", "r²SCAN can choose the wrong magnetic order, or give one to a crystal that really has none."], "caution": "The crystal's structure or ground state is in some doubt; see the notes after the results.", "structure": {"cell": {"a": 5.047, "b": 9.609, "c": 6.543, "beta": 118.43}, "sites": [["Li", "4g", 0, 0.3235, 0], ["Hg", "4h", 0, 0.1488, 0.5], ["Ir", "2a", 0, 0, 0], ["O", "4i", 0.4065, 0, 0.1738], ["O", "8j", 0.0393, 0.159, 0.819]], "relaxed_in": "r²SCAN", "starting_structure": "a calculated one from the Alexandria database"}, "values": {"filled_shells": {"Hg 5d": {"electrons_per_atom": 9.7, "centre_eV": -7.06, "lower_mark_eV": -8.1, "upper_mark_eV": -5.0}, "Ir 5d": {"electrons_per_atom": 6.1, "centre_eV": -5.03, "lower_mark_eV": -7.5, "upper_mark_eV": -0.7}, "O 2p": {"electrons_per_atom": 5.0, "centre_eV": -3.48, "lower_mark_eV": -7.1, "upper_mark_eV": -1.5}}, "shares_within_0.3_eV_of_the_valence_band_top_percent": {"O 2p": 55, "Ir 5d": 40, "Hg 5d": 1, "the rest": 4}, "shares_within_0.3_eV_of_the_conduction_band_bottom_percent": {"O 2p": 55, "Ir 5d": 40, "Hg 5d": 1, "the rest": 4}, "shares_of_the_highest_filled_state_percent": {"O 2p": 54, "Ir 5d": 40, "Hg 5d": 2, "the rest": 4}, "shares_of_the_lowest_empty_state_percent": {"O 2p": 52, "Ir 5d": 41, "Hg 5d": 2, "the rest": 5}, "other_spins_edge_below_the_valence_band_top_eV": 0.57, "other_spins_edge_above_the_conduction_band_bottom_eV": 0.3, "top_and_bottom_have_opposite_spins": false}, "ground_state": {"method": "r²SCAN", "program": "our DFT code", "energy_above_hull_meV_per_atom": 68, "magnetic_order": "ferromagnetic", "kind_of_order_is_decided_in_this_method": false}, "notes_on_the_results": {"notes": ["These states are calculated without spin–orbit coupling, which would split Hg 5d and Ir 5d, and could mix or swap the make-up of the band edges.", "The remaining notes are on the crystal's structure and ground state.", "The magnetic order is undecided, since an order that lay near or below parallel spins in rougher runs has no final run on this structure.", "A distortion to a lower symmetry strains the crystal by up to 0.5% and shifts atoms by up to 0.03 Å, which is averaged out in the structure that is given.", "Without a U, the gap in r²SCAN of a compound with moments on an open d shell can be several times too narrow."]}, "run_times": {"this_property": ["Our DFT code, r²SCAN single point with density of states (22 atoms, 168 k-points, 770-point k-mesh for the density of states, spin-polarised): 5.4 min on 16 vCPUs (Intel Xeon)."]}}